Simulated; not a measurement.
{"material": "amorphous Al₅₈B₄₂ oxynitride with 24% N", "family": "silicate glasses and oxynitrides", "design": {"base": "B", "second": "Al", "second_percent": 58, "third": null, "third_percent": 0, "fourth": null, "fourth_percent": 0, "nitrogen": 24}, "nominal_atomic_percent": {"Al": 24.79, "B": 17.95, "N": 13.74, "O": 43.51}, "method": "One cell of this glass, which learned potentials quenched from the melt and DFT then relaxed. One cell's values scatter about the glass's. Springs kept the hot anions from pairing. So fast a quench leaves more disorder than a real glass has, and the composition may really crystallise or unmix. VASP then calculated the cells in r²SCAN+rVV10 at one k-point, without spin. A cell counts as relaxed if no force is over 0.15 eV/Å. A learned potential proposes how the ions follow a strain or a field, and directions in which it slides are pinned. That can leave one cell's modulus a fifth too high. The moduli are Voigt's averages, an upper bound. Neighbours are counted within 1.32 times the cation's usual distance to its three nearest anions, and their means are over the cations. The mean bond length averages each kind of bond's median. The formation energy is from the elements' crystals and molecules, whose runs had their own cutoff and k-meshes, with no correction. The electrons' responses are plain r²SCAN's. The spectrum is of independent electrons on a finer mesh, with the empty bands raised by HSE06's shift. Tauc's line is fitted where α is 30,000 to 200,000 per cm, and no gap is given where it ends well below the cells' lowest transitions. The index is at 633 nm, from ε∞ in a finite field, with that spectrum's dispersion.", "check_against_measurements": {"summary": "Against measurements on dense films and bulk glasses of oxides and oxynitrides, this method's mean error, and its root-mean-square error in a change, were: density 1% low and 5% (45 cases); Young's modulus 18% low and 21% (29 cases); index 1% high and 3% (34 cases); dielectric constant κ 3% low and 37% (76 cases); Tauc gap 13% low and 23% (31 cases, and 1 with no value). Over amorphous materials of all sorts, they were 1% high and 2% for 50 bond lengths, and 1% high and 13% for 53 coordination numbers. No formation energy or thermal conductivity was compared.", "properties": {"density": {"bar": "met", "least_change_taken_as_resolved": "12%"}, "Young's modulus": {"bar": "missed, with an error in a change of 21% (23% among films), against a bar of 11% and 64% for predicting no change", "least_change_taken_as_resolved": "26%"}, "refractive index": {"bar": "missed, with an error in a change of 4.1% among films, against a bar of 3.5% and 19% for predicting no change", "least_change_taken_as_resolved": "7%"}, "dielectric constant κ": {"bar": "missed, with an error in a change of 37% (45% among films), against a bar of 15% and 90% for predicting no change", "least_change_taken_as_resolved": "57%"}, "Tauc gap": {"bar": "missed, with an error in a change of 23%, against a bar of 9% and 39% for predicting no change", "least_change_taken_as_resolved": "26%"}, "mean bond length": {"bar": "missed, with an error in a change of 2.7% among films, against a bar of 2% and 22% for predicting no change", "least_change_taken_as_resolved": "4%"}, "mean coordination number": {"bar": "missed, with an error in a change of 13% (15% among films), against a bar of 10% and 69% for predicting no change", "least_change_taken_as_resolved": "17%"}}}, "atoms_in_the_cell": {"Al": 24, "B": 17, "N": 13, "O": 42}, "density_g_per_cm3": 2.72, "youngs_modulus_gpa": 141.318, "mean_coordination": 3.902, "mean_bond_length_angstrom": 1.694, "formation_energy_ev_per_atom": -2.46, "static_dielectric_constant": 6.513, "refractive_index": 1.705, "tauc_gap_ev": 5.05, "bulk_modulus_gpa": 116.974, "shear_modulus_gpa": 54.41, "electronic_dielectric_constant": 2.854, "hse06_gap_between_levels_at_gamma_ev": 4.448, "failures": [], "structure_from_the_learned_potential": {"cubic_cell_side_angstrom": 10.103, "positions_angstrom": {"Al": [[1.6, 6.043, 2.908], [8.685, 4.98, 1.748], [8.598, 1.738, 2.764], [7.963, 3.013, 5.801], [3.332, 3.808, 2.242], [4.349, 3.355, 5.227], [8.925, 6.111, 6.183], [2.701, 8.589, 6.361], [7.542, 0.174, 5.01], [2.934, 3.383, 7.858], [1.632, 1.028, 2.492], [0.941, 4.28, 6.032], [5.639, 8.008, 4.913], [4.3, 0.324, 4.099], [4.976, 3.584, 9.75], [9.965, 6.706, 0.218], [4.071, 1.007, 1.334], [5.13, 8.564, 0.085], [0.083, 2.111, 7.786], [9.282, 9.42, 1.801], [7.814, 0.511, 7.812], [2.78, 5.848, 10.055], [4.404, 0.968, 8.344], [7.303, 5.614, 8.892]], "B": [[0.868, 1.255, 5.256], [5.941, 3.434, 7.371], [6.681, 7.463, 7.713], [7.555, 2.867, 0.76], [0.774, 8.916, 4.391], [5.214, 6.485, 9.732], [5.405, 9.614, 6.766], [8.398, 7.971, 4.107], [4.525, 5.752, 3.815], [9.473, 9.181, 9.261], [10.087, 9.42, 6.729], [1.301, 3.36, 3.937], [3.016, 7.767, 3.924], [6.44, 9.917, 2.062], [1.763, 1.428, 9.622], [7.126, 6.002, 3.875], [1.436, 6.574, 7.76]], "N": [[4.842, 2.779, 8.038], [7.829, 6.707, 7.476], [3.811, 8.63, 4.747], [3.321, 6.456, 3.574], [8.548, 3.144, 1.585], [6.118, 7.412, 9.048], [8.352, 6.647, 4.497], [0.826, 8.627, 5.807], [0.865, 2.63, 5.028], [5.766, 6.299, 4.3], [9.781, 8.464, 0.381], [4.054, 7.075, 0.176], [8.069, 1.778, 4.464]], "O": [[1.188, 4.74, 4.109], [8.565, 5.593, 0.042], [0.563, 0.823, 6.558], [6.908, 4.17, 7.935], [1.645, 8.035, 3.548], [10.047, 0.86, 2.137], [7.754, 0.249, 2.031], [4.38, 4.314, 3.636], [9.485, 8.769, 3.625], [3.85, 1.808, 4.798], [1.125, 0.325, 4.238], [8.382, 10.001, 9.281], [7.349, 5.255, 2.783], [8.446, 2.103, 7.36], [3.053, 4.095, 6.209], [1.094, 3.507, 7.65], [2.561, 7.231, 7.467], [0.595, 5.994, 6.811], [3.185, 0.247, 2.679], [0.116, 9.006, 8.095], [2.405, 5.117, 1.534], [7.217, 8.735, 4.117], [1.927, 2.823, 2.821], [5.745, 10.097, 5.402], [8.541, 9.681, 6.418], [6.073, 3.322, 5.952], [4.273, 2.815, 1.168], [5.756, 5.201, 9.932], [5.941, 8.199, 6.702], [0.455, 1.533, 9.371], [1.215, 6.285, 9.181], [0.061, 6.03, 1.902], [6.101, 8.749, 1.524], [6.566, 2.613, 0.031], [3.984, 9.72, 7.156], [5.517, 0.679, 2.621], [6.082, 0.314, 7.734], [2.257, 1.173, 0.755], [4.607, 0.157, 9.962], [3.33, 4.402, 9.258], [2.703, 1.631, 8.594], [9.088, 4.358, 5.902]]}}, "structure_relaxed_by_dft": {"cubic_cell_side_angstrom": 10.095, "positions_angstrom": {"Al": [[1.598, 6.04, 2.901], [8.676, 4.974, 1.752], [8.592, 1.739, 2.755], [7.949, 3.015, 5.788], [3.331, 3.796, 2.232], [4.355, 3.361, 5.214], [8.926, 6.1, 6.184], [2.697, 8.591, 6.361], [7.531, 0.173, 5.003], [2.934, 3.383, 7.842], [1.633, 1.024, 2.497], [0.943, 4.283, 6.019], [5.633, 8.005, 4.917], [4.297, 0.323, 4.104], [4.978, 3.576, 9.743], [9.951, 6.697, 0.219], [4.066, 0.996, 1.335], [5.119, 8.548, 0.085], [0.075, 2.127, 7.78], [9.274, 9.414, 1.81], [7.8, 0.521, 7.814], [2.763, 5.831, 10.045], [4.395, 0.964, 8.34], [7.28, 5.635, 8.901]], "B": [[0.875, 1.255, 5.263], [5.932, 3.443, 7.365], [6.69, 7.46, 7.711], [7.563, 2.851, 0.735], [0.774, 8.912, 4.383], [5.194, 6.471, 9.731], [5.399, 9.605, 6.763], [8.389, 7.963, 4.107], [4.526, 5.752, 3.801], [9.471, 9.172, 9.266], [10.082, 9.413, 6.73], [1.312, 3.352, 3.936], [3.018, 7.766, 3.904], [6.435, 9.897, 2.065], [1.754, 1.428, 9.617], [7.118, 5.992, 3.895], [1.436, 6.574, 7.747]], "N": [[4.843, 2.769, 8.026], [7.842, 6.714, 7.48], [3.803, 8.623, 4.747], [3.333, 6.465, 3.532], [8.554, 3.139, 1.566], [6.12, 7.395, 9.051], [8.355, 6.643, 4.503], [0.826, 8.627, 5.802], [0.888, 2.628, 5.031], [5.757, 6.292, 4.311], [9.787, 8.46, 0.391], [4.033, 7.067, 0.172], [8.066, 1.778, 4.457]], "O": [[1.197, 4.737, 4.109], [8.544, 5.599, 0.054], [0.56, 0.828, 6.57], [6.882, 4.206, 7.925], [1.638, 8.023, 3.537], [10.042, 0.863, 2.136], [7.747, 0.247, 2.032], [4.37, 4.309, 3.625], [9.473, 8.765, 3.62], [3.844, 1.81, 4.796], [1.136, 0.326, 4.237], [8.375, 9.992, 9.276], [7.351, 5.235, 2.808], [8.431, 2.112, 7.354], [3.075, 4.111, 6.206], [1.099, 3.514, 7.637], [2.569, 7.22, 7.448], [0.599, 5.99, 6.796], [3.183, 0.24, 2.684], [0.12, 8.989, 8.096], [2.4, 5.1, 1.528], [7.2, 8.721, 4.113], [1.937, 2.81, 2.815], [5.738, 10.093, 5.397], [8.522, 9.677, 6.417], [6.071, 3.331, 5.937], [4.271, 2.799, 1.155], [5.746, 5.19, 9.951], [5.936, 8.193, 6.698], [0.446, 1.543, 9.364], [1.207, 6.287, 9.168], [0.061, 6.022, 1.903], [6.094, 8.727, 1.522], [6.571, 2.599, 0.005], [3.971, 9.71, 7.152], [5.507, 0.669, 2.622], [6.072, 0.318, 7.735], [2.252, 1.15, 0.756], [4.601, 0.15, 9.953], [3.333, 4.399, 9.241], [2.702, 1.639, 8.591], [9.078, 4.353, 5.897]]}}, "run_times": ["melt and quench on the learned potential PET-MAD-S 1.6 (with VASP's single points, to correct its pressure), 6 runs (96 to 103 atoms): 4,920 to 7,022 s each on 4 vCPUs (AMD EPYC).", "r²SCAN+rVV10 relaxation in VASP, 6 runs (96 to 103 atoms): 177 to 453 s each on 16 vCPUs (AMD EPYC, Intel Xeon).", "r²SCAN response to a field in VASP, 4 runs (96 to 98 atoms): 392 to 632 s each on 16 vCPUs (AMD EPYC, Intel Xeon).", "r²SCAN+rVV10 force constants in VASP, 4 runs (96 to 98 atoms): 321 to 579 s each on 16 vCPUs (AMD EPYC).", "r²SCAN+rVV10 elastic constants in VASP, 6 runs (96 to 103 atoms): 442 to 840 s each on 16 vCPUs (AMD EPYC, Intel Xeon).", "HSE06 levels in VASP, 4 runs (96 to 98 atoms): 77 to 129 s each on 16 vCPUs (AMD EPYC, Intel Xeon).", "r²SCAN optical spectrum in VASP, 4 runs (96 to 98 atoms): 283 to 598 s each on 16 vCPUs (AMD EPYC, Intel Xeon)."]}